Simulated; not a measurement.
{"formula": "Cd3P2", "space_group": "P4_2/nmc", "property": "relaxed structure and ground state", "method": {"name": "r²SCAN+rVV10", "program": "dft", "in_general": "The crystal is relaxed with density functional theory in a plane-wave PAW code, using r²SCAN+rVV10, with spin. That is r²SCAN, a meta-GGA functional, with the nonlocal rVV10 term for dispersion forces. DFT starts from a learned potential's guess (PET-MAD or PET-OMat) where that lies near the starting structure, and from the starting structure too where the guess goes far. A few collinear magnetic orders are tried wherever a moment survives, and the relaxation keeps the starting symmetry unless such an order lowers it. All this is at 0 K, for perfectly ordered crystals, without zero-point energy, spin–orbit coupling or a Hubbard U.", "caveats": ["This is the tetragonal Cd₃P₂, of the Zn₃P₂ type. It has also been described as cubic."]}, "structure": {"origin_choice": 2, "cell": {"a": 8.747, "c": 12.27}, "sites": [["Cd", "8g", 0.25, 0.0387, 0.1318], ["Cd", "8g", 0.25, 0.5069, 0.399], ["Cd", "8g", 0.25, 0.5347, 0.8512], ["P", "4c", 0.75, 0.25, 0.0075], ["P", "4d", 0.25, 0.25, 0.4904], ["P", "8f", 0.0074, 0.9926, 0.25]], "relaxed_in": "r²SCAN+rVV10", "starting_structure": "a calculated one from the Materials Project", "before_relaxation": {"space_group": "P4_2/nmc", "origin_choice": 2, "cell": {"a": 8.803, "c": 12.35}, "sites": [["Cd", "8g", 0.25, 0.0389, 0.1323], ["Cd", "8g", 0.25, 0.5069, 0.4002], ["Cd", "8g", 0.25, 0.5353, 0.8505], ["P", "4c", 0.75, 0.25, 0.0078], ["P", "4d", 0.25, 0.25, 0.4909], ["P", "8f", 0.0075, 0.9925, 0.25]]}}, "values": {"volume_Å3_per_atom": 23.47, "density_g_per_cm3": 5.65, "formation_energy_eV_per_atom": -0.123, "cohesive_energy_eV_per_atom": 2.34, "band_gap_eV": 0.38, "least_direct_gap_eV": 0.38, "magnetic_order": "none"}, "notes_on_the_results": {"notes": ["Relaxed Cd₃P₂: space group P4_2/nmc, 40 atoms in the primitive cell, 23.47 Å³ per atom, 5.65 g/cm³", "Neighbours: Cd1 has 4 P (1 at 2.53, 2 at 2.60 and 1 at 3.05 Å) [CdP₄ tetrahedron, uneven bonds, angles 101 to 120°]. Cd2 has 4 P (2 at 2.51 and 2 at 2.80 Å) [CdP₄ tetrahedron, uneven bonds, angles 98 to 121°]. Cd3 has 4 P (1 at 2.56, 2 at 2.60 and 1 at 3.02 Å) [CdP₄ tetrahedron, uneven bonds, angles 99 to 120°]. P1 has 6 Cd (2 at 2.51, 2 at 2.56 and 2 at 3.05 Å). P2 has 6 Cd (2 at 2.51, 2 at 2.53 and 2 at 3.02 Å). P3 has 6 Cd (4 at 2.60 and 2 at 2.80 Å). The shortest Cd–Cd distance is 3.30 Å.", "Formation energy: −0.123 eV per atom, from hcp Cd (space group P6_3/mmc) and black P (space group Cmce; measured enthalpies usually start from red P or else from white P, which lies higher).", "Magnetism: no moments survive from a start with parallel spins.", "Band gap (r²SCAN+rVV10): 0.38 eV, direct, at Γ."]}, "run_times": {"this_calculation": ["The learned potential PET-MAD, first guess at the structure, which DFT may not use (40 atoms): 13 s on 4 vCPUs (AMD EPYC).", "r²SCAN+rVV10 single point, 5 runs (40 atoms): from 9 s (18 k-points, light settings) to 26 s (18 k-points, spin-polarised) on 16 vCPUs, summing to 83 s.", "r²SCAN+rVV10 relaxation (40 atoms, 36 k-points, 4 steps): 41 s on 16 vCPUs (Intel Xeon).", "r²SCAN+rVV10 single point with band energies, 3 runs (40 atoms, 36 k-points): from 13 s (bands at 3 k-points) to 29 s (bands at 33 k-points) on 16 vCPUs (AMD EPYC), summing to 63 s.", "Together these used 51 vCPU-minutes."]}}